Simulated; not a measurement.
{"material": "amorphous In₈Se₈₀S₁₂", "family": "infrared chalcogenide glasses", "design": {"base": "Se", "second": "In", "second_percent": 8, "third": "S", "third_percent": 12, "fourth": null, "fourth_percent": 0}, "nominal_atomic_percent": {"In": 8.0, "S": 12.0, "Se": 80.0}, "method": "One cell of this glass, which learned potentials quenched from the melt and DFT then relaxed. One cell's values scatter about the glass's. The melts were cooled under a load, which was chosen to bring six trial glasses near their measured densities. So fast a quench leaves more disorder than a real glass has, and the composition may really crystallise or unmix. VASP then calculated the cells in r²SCAN+rVV10 at one k-point, without spin. A cell counts as relaxed if no force is over 0.15 eV/Å. A learned potential proposes how the ions follow a strain or a field, and directions in which it slides are pinned. That can leave one cell's modulus a fifth too high. The moduli are Voigt's averages, an upper bound. Neighbours are counted within 0.4 Å of the sum of their covalent radii but not across four-membered rings, and their means are over the atoms. The mean bond length averages each kind of bond's median. The formation energy is from the elements' crystals and molecules, whose runs had their own cutoff and k-meshes, with no correction. The electrons' responses are plain r²SCAN's. The spectrum is of independent electrons on a finer mesh, with the empty bands raised by HSE06's shift. Tauc's line is fitted where α is 100,000 to 400,000 per cm. The index is at 1550 nm, from that spectrum alone. The index leaves out the defects' absorption, below the Tauc gap or under 0.25 eV in r²SCAN. A nearly gapless cell's index can be a fifth from the others'.", "check_against_measurements": {"summary": "Against measurements on chalcogenide films and glasses, this method's mean error, and its root-mean-square error in a change, were: density 3% low and 4% (32 cases, and 1 with no value); Young's modulus 14% low and 20% (32 cases); index 7% high and 11% (18 cases); dielectric constant κ 4% high and 24% (8 cases, and 2 with no value); Tauc gap 22% low and 29% (27 cases). Over amorphous materials of all sorts, they were 1% high and 2% for 50 bond lengths, and 1% high and 13% for 53 coordination numbers. Between like materials the Tauc gap did no better than predicting no change. There were too few cases to judge dielectric constant κ. No formation energy or thermal conductivity was compared.", "properties": {"density": {"bar": "met", "least_change_taken_as_resolved": "10%"}, "Young's modulus": {"bar": "missed, with an error in a change of 20%, against a bar of 13% and 44% for predicting no change", "least_change_taken_as_resolved": "22%"}, "refractive index": {"bar": "missed, with an error in a change of 11%, against a bar of 3.5% and 22% for predicting no change", "least_change_taken_as_resolved": "13%"}, "mean bond length": {"bar": "missed, with an error in a change of 2.7% among films, against a bar of 2% and 22% for predicting no change", "least_change_taken_as_resolved": "4%"}, "mean coordination number": {"bar": "missed, with an error in a change of 13% (15% among films), against a bar of 10% and 69% for predicting no change", "least_change_taken_as_resolved": "17%"}}, "failed": {"Tauc gap, between like materials": "an error in a change of 29%, against a bar of 9% and 24% for predicting no change"}}, "atoms_in_the_cell": {"In": 8, "S": 12, "Se": 80}, "density_g_per_cm3": 4.277, "youngs_modulus_gpa": 15.143, "mean_coordination": 2.38, "mean_bond_length_angstrom": 2.446, "formation_energy_ev_per_atom": -0.025, "static_dielectric_constant": 9.945, "refractive_index": 2.722, "tauc_gap_ev": 1.424, "bulk_modulus_gpa": 11.806, "shear_modulus_gpa": 5.886, "electronic_dielectric_constant": 7.087, "hse06_gap_between_levels_at_gamma_ev": 1.185, "failures": [], "structure_from_the_learned_potential": {"cubic_cell_side_angstrom": 14.378, "positions_angstrom": {"In": [[2.448, 3.526, 7.261], [11.457, 0.212, 9.476], [12.466, 3.514, 7.388], [9.436, 12.981, 13.631], [9.075, 1.887, 6.974], [7.662, 13.606, 10.429], [1.086, 2.221, 10.374], [9.235, 2.58, 10.986]], "S": [[9.857, 0.23, 11.778], [3.724, 9.549, 6.37], [5.063, 2.16, 2.612], [4.433, 5.695, 2.015], [13.439, 12.279, 2.31], [1.614, 3.915, 1.951], [1.092, 12.95, 6.664], [0.025, 9.317, 10.259], [12.807, 6.491, 11.96], [7.473, 11.583, 1.947], [2.39, 5.802, 1.843], [13.522, 7.592, 4.709]], "Se": [[2.174, 9.154, 3.103], [11.247, 5.121, 0.323], [0.066, 1.202, 2.364], [14.077, 10.714, 8.639], [13.206, 6.31, 14.118], [9.71, 12.544, 8.805], [7.909, 0.971, 4.837], [13.608, 13.502, 10.378], [2.026, 0.514, 3.635], [0.466, 8.869, 1.562], [8.3, 9.809, 5.067], [6.87, 7.88, 5.533], [9.606, 1.695, 2.322], [4.896, 13.704, 13.531], [10.259, 8.701, 5.575], [1.859, 11.743, 8.324], [3.063, 5.426, 5.621], [10.357, 11.249, 10.673], [7.894, 13.132, 5.581], [1.208, 4.779, 11.025], [6.0, 8.103, 13.49], [3.416, 1.055, 9.906], [0.5, 11.581, 5.077], [6.238, 0.66, 12.203], [6.034, 4.103, 11.409], [2.921, 2.222, 13.151], [14.28, 10.471, 12.187], [13.832, 4.074, 5.12], [4.615, 8.914, 8.217], [9.776, 4.449, 6.781], [8.637, 7.462, 8.686], [14.029, 0.793, 11.988], [7.788, 13.63, 1.149], [4.295, 3.046, 9.083], [9.38, 7.667, 12.402], [6.162, 2.799, 0.901], [5.764, 6.188, 10.447], [8.126, 5.994, 1.743], [9.12, 8.93, 0.02], [2.323, 11.438, 3.535], [3.742, 0.307, 2.144], [4.839, 14.117, 7.371], [7.622, 1.65, 9.098], [5.583, 12.721, 5.661], [6.005, 3.249, 5.683], [8.086, 4.173, 12.607], [8.316, 11.229, 11.913], [11.478, 0.928, 6.866], [10.35, 3.536, 3.661], [9.853, 7.69, 1.837], [2.618, 14.221, 12.984], [13.208, 12.764, 0.17], [11.622, 2.825, 10.037], [11.443, 1.448, 0.877], [11.483, 8.247, 11.604], [5.451, 12.298, 9.453], [2.085, 5.698, 9.105], [9.52, 5.307, 8.995], [4.909, 8.514, 4.626], [1.138, 3.285, 14.225], [11.44, 3.092, 13.533], [5.603, 10.441, 13.439], [2.121, 10.395, 12.882], [10.37, 8.839, 7.946], [0.269, 6.786, 7.865], [6.453, 10.373, 8.58], [13.019, 0.921, 4.141], [12.75, 5.86, 8.696], [2.232, 8.274, 13.794], [8.505, 5.049, 3.793], [12.94, 9.042, 3.247], [11.387, 11.357, 14.123], [4.231, 1.715, 5.796], [11.859, 13.269, 3.407], [5.043, 4.824, 0.083], [4.29, 7.318, 12.102], [12.685, 5.64, 3.868], [0.41, 2.052, 7.805], [5.154, 5.265, 6.664], [5.462, 10.929, 1.369]]}}, "structure_relaxed_by_dft": {"cubic_cell_side_angstrom": 14.357, "positions_angstrom": {"In": [[1.556, 4.489, 6.545], [11.508, 0.261, 9.506], [12.313, 3.58, 7.547], [9.511, 13.168, 13.852], [8.943, 1.972, 7.03], [7.861, 13.583, 10.525], [1.321, 2.407, 10.159], [9.201, 2.606, 10.938]], "S": [[9.951, 0.273, 11.782], [3.94, 9.919, 6.209], [4.74, 2.014, 2.606], [4.191, 5.791, 2.095], [13.467, 12.249, 2.351], [1.442, 3.902, 1.954], [1.241, 12.855, 6.424], [0.339, 9.247, 10.02], [13.112, 6.263, 12.563], [7.636, 11.167, 1.963], [2.148, 5.8, 1.836], [13.526, 7.527, 4.474]], "Se": [[2.227, 9.035, 2.656], [10.855, 4.815, 0.42], [14.305, 1.179, 2.331], [14.255, 10.805, 8.6], [12.999, 5.798, 0.362], [9.84, 12.478, 8.831], [7.45, 1.156, 5.06], [13.735, 13.579, 10.342], [1.87, 0.459, 3.615], [0.316, 8.995, 1.32], [8.918, 9.989, 5.224], [7.164, 8.266, 5.251], [9.236, 1.409, 2.707], [4.797, 13.515, 13.477], [10.379, 8.652, 6.435], [2.043, 11.853, 8.209], [3.004, 6.4, 5.412], [10.598, 11.409, 10.827], [8.126, 13.299, 5.528], [1.337, 4.986, 10.76], [6.541, 7.994, 13.029], [3.664, 1.223, 9.786], [0.721, 11.325, 4.965], [6.467, 0.46, 12.502], [5.826, 3.731, 11.731], [2.933, 2.261, 13.212], [0.224, 10.116, 12.081], [13.546, 3.991, 5.062], [4.708, 9.036, 8.003], [9.662, 4.533, 6.938], [8.045, 7.144, 8.926], [14.248, 0.982, 11.831], [7.684, 13.296, 1.395], [4.319, 2.975, 8.406], [9.781, 7.618, 12.26], [5.97, 2.888, 1.099], [5.267, 5.538, 10.409], [7.83, 5.846, 1.799], [9.07, 8.774, 14.21], [2.487, 11.269, 3.31], [3.554, 0.114, 2.083], [4.971, 13.59, 7.441], [7.521, 1.593, 9.178], [5.963, 12.353, 5.807], [5.494, 3.749, 5.213], [7.955, 4.076, 12.666], [8.516, 11.271, 11.962], [11.349, 1.0, 6.896], [10.145, 3.372, 3.754], [9.516, 7.569, 1.81], [2.633, 14.275, 12.687], [13.236, 12.775, 0.2], [11.672, 2.911, 10.168], [11.01, 1.049, 1.051], [12.055, 8.163, 12.241], [5.49, 12.3, 9.546], [2.235, 5.947, 8.889], [9.362, 5.23, 9.213], [5.253, 9.132, 4.404], [1.066, 3.308, 14.168], [11.052, 2.745, 13.713], [5.762, 10.218, 13.395], [2.452, 9.992, 12.8], [9.683, 8.812, 8.683], [0.194, 6.838, 7.559], [6.546, 10.43, 8.651], [12.894, 0.936, 4.132], [12.714, 6.061, 8.639], [2.782, 7.706, 13.226], [8.38, 4.965, 3.867], [12.986, 9.046, 3.052], [11.425, 11.386, 14.074], [3.697, 2.5, 6.118], [11.859, 13.133, 3.488], [4.862, 4.886, 0.193], [4.566, 7.58, 11.602], [12.463, 5.63, 3.779], [0.452, 2.349, 7.66], [5.061, 5.789, 6.326], [5.642, 10.403, 1.374]]}}, "run_times": ["melt and quench on a learned NEP in LAMMPS, and an anneal on PET-MAD-S 1.6, 6 runs (100 atoms): 1,183 to 1,254 s each on 4 vCPUs (AMD EPYC).", "r²SCAN+rVV10 relaxation in VASP, 6 runs (100 atoms): 1,102 to 4,316 s each on 16 vCPUs (AMD EPYC, Intel Xeon).", "r²SCAN response to a field in VASP, 2 runs (100 atoms): 3,513 to 4,754 s each on 16 vCPUs (AMD EPYC).", "r²SCAN+rVV10 force constants in VASP, 2 runs (100 atoms): 850 to 1,020 s each on 16 vCPUs (AMD EPYC).", "r²SCAN+rVV10 elastic constants in VASP, 6 runs (100 atoms): 1,152 to 2,282 s each on 16 vCPUs (AMD EPYC).", "HSE06 levels in VASP, 4 runs (100 atoms): 217 to 314 s each on 16 vCPUs (AMD EPYC).", "r²SCAN optical spectrum in VASP, 4 runs (100 atoms): 554 to 1,780 s each on 16 vCPUs (AMD EPYC).", "r²SCAN response to a field in VASP, with no result, 2 runs: 91 to 106 s each on 16 vCPUs (AMD EPYC, Intel Xeon)."]}